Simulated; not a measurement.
{"formula": "K3Nd2HoO6", "space_group": "C2/m", "property": "effective masses", "method": {"name": "r²SCAN without spin–orbit coupling or phonons, as the bare bands' conductivity masses, averaged over each edge's carriers at 300 K", "program": "Our DFT code and BoltzTraP2 26.3.1"}, "notes": ["A carrier's mass is the harmonic mean over directions.", "The distance to the next band is the least at one k-point, among the states within 0.1 eV of the edge.", "Real 4f levels, which are left out, can lie within the gap, and then take the place of a band edge.", "Coordinates of k are in the reciprocal axes of the conventional cell.", "The remaining notes are on the crystal's structure and ground state.", "Nd and Ho are calculated as trivalent, with their 4f electrons held in the core, so those moments and levels are left out. Their PAW files are pslibrary's, regenerated with an added f projector that was set by agreement with VASP.", "The gap in r²SCAN is usually too narrow, but the 4f levels that are left out, above all Pr's and Tb's, can really lie inside a wide gap, and make the real one narrower still."], "caution": "Some of these results are doubtful; see the notes after them.", "values": {"electron_mass_mₑ": 0.72, "electron_masses_by_direction_mₑ": {"at 6° from [101]": 0.68, "along b": 0.72, "at 9° from [10−1]": 0.76}, "electron_density_of_states_mass_mₑ": 1.4, "effective_density_of_conduction_states_at_300_K_per_cm3": 4.1e+19, "conduction_bottom_at": "zone-boundary point k = (0, 1, 0)", "distance_to_the_next_conduction_band_eV": 0.65, "hole_mass_mₑ": 3.5, "hole_masses_by_direction_mₑ": {"at 4° from a": 2.5, "along b": 2.9, "at 4° from the normal to the ab plane": 10}, "hole_density_of_states_mass_mₑ": 6.5, "effective_density_of_valence_states_at_300_K_per_cm3": 4.1e+20, "valence_top_at": "Γ", "distance_to_the_next_valence_band_eV": 0.0}, "structure": {"cell": {"a": 6.165, "b": 10.681, "c": 6.555, "beta": 108.25}, "sites": [["K", "2a", 0, 0, 0], ["K", "4g", 0, 0.3358, 0], ["Nd", "4h", 0, 0.1668, 0.5], ["Ho", "2d", 0, 0.5, 0.5], ["O", "4i", 0.2426, 0, 0.6899], ["O", "8j", 0.2237, 0.3397, 0.6905]], "relaxed_in": "r²SCAN", "starting_structure": "a calculated one from the Alexandria database"}, "ground_state": {"method": "r²SCAN", "program": "our DFT code", "energy_above_hull_meV_per_atom": 7, "magnetic_order_without_4f_moments": "none"}, "notes_on_the_results": {"notes": ["Two bands meet at the valence top, to within 5 meV."], "on_the_method": {"known_error": "We have no test on bands as narrow as its holes', whose masses depend strongly on the functional, and whose real carriers often hop as small polarons."}}, "run_times": {"this_property": ["Our DFT code, r²SCAN single point with band energies, 5 runs (12 atoms, 45 k-points): from 9 s (bands at 88 k-points) to 21 s (bands at 320 k-points) on 16 vCPUs (Intel Xeon), summing to 66 s.", "BoltzTraP2, band interpolation and Boltzmann transport (12 atoms, 8 bands, 591 irreducible k-points): 8 s on 4 vCPUs (Intel Xeon).", "Together these used 18 vCPU-minutes."]}}